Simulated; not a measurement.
{"formula": "Sr2MgCrN4", "space_group": "Pmmn", "property": "dielectric response", "method": {"name": "r²SCAN perturbation theory, at 0 K", "program": "dft", "known_error": "In our tests against measurements, in r²SCAN, electronic permittivities over 5, in transition metals' compounds, were typically 16% too high (12 crystals), and static ones under 20 in those compounds were 13% off (10, mostly measured at room temperature)."}, "notes": ["In our tests on crystals that have gaps under 1.5 eV and no Pb or Bi, the electronic permittivity was up to 40% off.", "The indices and the reflectance, at normal incidence, hold well below the gap and above the vibrations, and the polarisability is by Clausius and Mossotti's relation. A single permittivity is a mean over directions, and the single index and the reflectance follow from the mean electronic permittivity. The principal indices are listed lowest first, and the birefringence is their spread.", "Tensors have x along a and y in the plane of a and b, and a Born tensor is that of the atom at its site's listed position, with a row for each direction of the field. An element's sites are numbered in the structure's order.", "The listed frequencies are harmonic, at Γ and transverse, with each degenerate set given once. Stability away from Γ wasn't calculated.", "The remaining notes are on the crystal's structure and ground state.", "The gap in r²SCAN is typically 20 to 30% too narrow, by our tests."], "caution": "Some of these results are doubtful; see the notes after them.", "structure": {"origin_choice": 2, "cell": {"a": 5.724, "b": 6.939, "c": 6.045}, "sites": [["Sr", "4e", 0.25, 0.0023, 0.2391], ["Mg", "2a", 0.25, 0.25, 0.7896], ["Cr", "2b", 0.25, 0.75, 0.8058], ["N", "4e", 0.25, 0.5346, 0.6554], ["N", "4f", 0.5119, 0.25, 0.0185]], "relaxed_in": "r²SCAN", "starting_structure": "a calculated one from the Alexandria database"}, "values": {"static_permittivity": 14.6, "electronic_permittivity": 5.63, "ionic_permittivity": 8.96, "refractive_index": 2.37, "principal_refractive_indices": [2.286, 2.38, 2.448], "birefringence": 0.162, "reflectance_below_the_gap": 0.166, "electronic_polarisability_Å3_per_formula_unit": 17.4, "static_permittivity_tensor": [[20.3, 0, 0], [0, 13.8, 0], [0, 0, 9.65]], "electronic_permittivity_tensor": [[5.67, 0, 0], [0, 5.99, 0], [0, 0, 5.22]], "born_charges_e": [{"site": "Sr", "mean": 2.33, "tensor": [[2.49, 0, 0], [0, 2.04, -0.1], [0, 0.38, 2.47]]}, {"site": "Mg", "mean": 2.51, "tensor": [[2.63, 0, 0], [0, 2.94, 0], [0, 0, 1.95]]}, {"site": "Cr", "mean": 3.0, "tensor": [[2.9, 0, 0], [0, 3.69, 0], [0, 0, 2.42]]}, {"site": "N1", "mean": -2.63, "tensor": [[-1.6, 0, 0], [0, -3.84, -1.71], [0, -1.03, -2.45]]}, {"site": "N2", "mean": -2.46, "tensor": [[-3.65, 0, -1.25], [0, -1.52, 0], [-0.92, 0, -2.2]]}], "infrared_active_frequencies_cm-1": [105, 127, 184, 189, 216, 233, 284, 361, 367, 369, 450, 462, 482, 514, 710, 790, 794, 928], "permittivity_that_each_adds": [3.18, 0.0, 0.57, 0.04, 0.69, 0.71, 1.12, 0.58, 0.29, 0.18, 0.0, 0.02, 0.1, 0.06, 0.69, 0.44, 0.23, 0.05], "other_optical_frequencies_cm-1": [85, 96, 106, 116, 144, 148, 173, 184, 201, 217, 242, 254, 258, 265, 342, 342, 377, 385, 428, 450, 470, 490, 500, 766, 771, 774, 917], "highest_polar_longitudinal_frequency_cm-1": 951}, "ground_state": {"method": "r²SCAN", "program": "dft", "energy_above_hull_meV_per_atom": 49, "magnetic_order": "none"}, "notes_on_the_results": {"notes": ["The k-mesh may be coarse for the vibrations. It wasn't refined further, since a small error in their forces would change the static permittivity by under 4%.", "The least direct gap is only 1.23 eV in r²SCAN, whose gaps are usually too narrow, so the electronic permittivity and the figures that grow with it may be too large. In our tests r²SCAN's ε∞ was 7% above measurement in GaAs, but 29% in Cu₂O, whose band edge has d states.", "Of the 8.96 that the ions add to the mean permittivity, 3.18 comes from the vibration at 105 cm⁻¹ (kinetic energy 62% N, 25% Sr and 11% Cr) and 1.12 from that at 284 cm⁻¹ (54% N and 36% Mg). The polar vibrations' mean frequency, weighted by what each adds and taken over inverse squares, is 158 cm⁻¹.", "The lowest optical vibration's kinetic energy is 94% Sr, and the highest one's 94% N.", "The structure's symmetry forbids piezoelectricity."]}, "run_times": {"this_property": ["r²SCAN DFPT Γ-point phonons, permittivity and Born charges with their ground state (16 atoms, 96 k-points, further k-points of its own for the field's response): 40 s on 16 vCPUs (AMD EPYC)."]}}